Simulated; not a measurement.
{"formula": "C16H13ClINO", "space_group": "P-1", "property": "orbital make-up of the electronic states", "method": {"name": "r²SCAN+rVV10, with Löwdin's projections of the states", "program": "our DFT code", "known_error": "In our tests on 61 crystals, our DFT code and VASP agreed within 0.05 eV on a centre and 1 point on a share nine times in ten, but another choice of orbitals often changes a share by 10 to 60% of itself, and typically moves a centre by 0.1 eV, or by 0.3 for an early metal's d and 0.7 for a metal's p."}, "notes": ["Our DFT code projects the states on free atoms' orbitals, made orthogonal by Löwdin's method, and our own script averages over energy, so counts and shares are approximate.", "A shell's centre is the mean energy of the middle 80% of its filled states, over all its element's atoms, and its marks are the means around their 10% and 90% points. Its count includes its share of the bonds, so a formally empty shell has one too.", "What a shell has below the lowest energy that is counted, as in the 2s bands of N, O and F, is left out, so its count can be short.", "Energies are from the valence-band top, and states are counted down to −12 eV. A shell may have gaps between its marks, so its centre is a mean and needn't be a level. Weight in a distant band can pull a mark far out, and the centre too.", "The shares of the highest filled and the lowest empty state are means over any states that are degenerate with them. Those within 0.3 eV can differ, since a flatter band nearby can outweigh that state.", "The rest of the states lies in shells that aren't named, such as most elements' outer s, or in no orbital, as between the atoms.", "These states are calculated without spin–orbit coupling, which would split I 5p.", "The remaining notes are on the crystal's structure and ground state.", "In a crystal of molecules, the gap in r²SCAN+rVV10 was typically 35 to 45% narrower than by G₀W₀ in our tests."], "structure": {"cell": {"a": 8.672, "b": 10.072, "c": 9.941, "alpha": 77.36, "beta": 66, "gamma": 65.69}, "sites": [["C", "2i", -0.0141, 0.3619, 0.446], ["C", "2i", 0.094, 0.829, 0.3104], ["C", "2i", 0.0848, 0.1405, 0.5921], ["C", "2i", 0.122, 0.2342, 0.4675], ["C", "2i", 0.1885, 0.6056, 0.4499], ["C", "2i", 0.1873, 0.5736, 0.9114], ["C", "2i", 0.2319, 0.7013, 0.3294], ["C", "2i", 0.2165, 0.4485, 0.8537], ["C", "2i", 0.2406, 0.5625, 0.0292], ["C", "2i", 0.2621, 0.1637, 0.7621], ["C", "2i", 0.2734, 0.8812, 0.56], ["C", "2i", 0.3011, 0.3098, 0.9113], ["C", "2i", 0.3228, 0.4257, 0.0891], ["C", "2i", 0.3215, 0.0227, 0.7004], ["C", "2i", 0.341, 0.177, 0.8478], ["C", "2i", 0.3539, 0.3001, 0.0303], ["H", "2i", 0.0173, 0.4366, 0.3517], ["H", "2i", 0.1236, 0.6801, 0.8645], ["H", "2i", 0.154, 0.256, 0.7374], ["H", "2i", 0.1494, 0.873, 0.5655], ["H", "2i", 0.178, 0.4576, 0.7605], ["H", "2i", 0.2208, 0.6608, 0.0718], ["H", "2i", 0.2607, 0.2074, 0.3907], ["H", "2i", 0.3697, 0.6747, 0.2516], ["H", "2i", 0.3658, 0.8767, 0.445], ["H", "2i", 0.3672, 0.4157, 0.1796], ["H", "2i", 0.3372, 0.7913, 0.6263], ["H", "2i", 0.4205, 0.1943, 0.0768], ["H", "2i", 0.4465, 0.0796, 0.8709], ["O", "2i", 0.4469, 0.914, 0.7204], ["N", "2i", 0.228, 0.0175, 0.6198], ["I", "2i", 0.1539, 0.9743, 0.1285], ["Cl", "2i", 0.3563, 0.4399, 0.4653]], "relaxed_in": "r²SCAN+rVV10", "starting_structure": "a measured one from the Crystallography Open Database"}, "values": {"filled_shells": {"C 2p": {"electrons_per_atom": 2.8, "centre_eV": -4.67, "lower_mark_eV": -9.1, "upper_mark_eV": -0.9}, "H 1s": {"electrons_per_atom": 0.7, "centre_eV": -5.49, "lower_mark_eV": -9.4, "upper_mark_eV": -2.8}, "O 2p": {"electrons_per_atom": 4.7, "centre_eV": -2.55, "lower_mark_eV": -6.1, "upper_mark_eV": -0.4}, "N 2p": {"electrons_per_atom": 3.2, "centre_eV": -4.58, "lower_mark_eV": -9.8, "upper_mark_eV": -0.4}, "I 5p": {"electrons_per_atom": 4.9, "centre_eV": -1.55, "lower_mark_eV": -4.4, "upper_mark_eV": -0.4}, "Cl 3p": {"electrons_per_atom": 5.0, "centre_eV": -3.25, "lower_mark_eV": -6.6, "upper_mark_eV": -1.3}}, "shares_within_0.3_eV_of_the_valence_band_top_percent": {"C 2p": 66, "I 5p": 14, "N 2p": 9, "O 2p": 7, "H 1s": 2, "Cl 3p": 1, "the rest": 1}, "shares_within_0.3_eV_of_the_conduction_band_bottom_percent": {"C 2p": 81, "O 2p": 6, "N 2p": 5, "I 5p": 1, "H 1s": 1, "the rest": 5}, "shares_of_the_highest_filled_state_percent": {"C 2p": 76, "N 2p": 11, "I 5p": 8, "H 1s": 2, "O 2p": 1, "the rest": 1}, "shares_of_the_lowest_empty_state_percent": {"C 2p": 81, "N 2p": 5, "O 2p": 5, "H 1s": 2, "I 5p": 1, "the rest": 6}}, "ground_state": {"method": "r²SCAN+rVV10", "program": "our DFT code", "energy_above_hull_meV_per_atom": 250, "magnetic_order": "none"}, "notes_on_the_results": {"notes": ["The remaining notes are on the crystal's structure and ground state.", "Its volume ends 9% smaller than in the measured structure from which it began. The calculation leaves out thermal and zero-point expansion."]}, "run_times": {"this_property": ["Our DFT code, r²SCAN+rVV10 single point with density of states (66 atoms, 36 k-points, 288-point k-mesh for the density of states): 3.0 min on 16 vCPUs (AMD EPYC)."]}}